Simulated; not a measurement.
{"formula": "Ni2Pt8Zn", "space_group": "C2/m", "property": "electric field gradients and quadrupole couplings", "method": {"name": "r²SCAN", "program": "our DFT code", "known_error": "These runs use our DFT code's usual PAW data, as the ground state did."}, "notes": ["The gradients are for atoms at rest. Vzz is the tensor's principal value of largest size. A coupling is the size of eQVzz/h, for the isotope's tabulated quadrupole moment Q (Stone, IAEA, INDC(NDS)-0833, 2021). A site's number counts its element's sites in the structure's order.", "Spin–orbit coupling is left out, which can move the gradients at and beside Pt. In our tests it moved some heavy elements' by next to nothing, and Bi's in Bi₂Se₃ by over half.", "The gradients are those of the magnetic state, whose order, uneven filling of the orbitals or slight distortion can give a site a gradient or an asymmetry that the structure's symmetry forbids. Where it makes a site's atoms differ, the largest is given. An NQR line leaves out the hyperfine field of that order, which would split it.", "The remaining notes are on the crystal's structure and ground state.", "r²SCAN can give a metal moments that are too large, or that the real one lacks, and can choose the wrong order."], "caution": "Some of these results are doubtful; see the notes after them.", "structure": {"cell": {"a": 13.877, "b": 3.886, "c": 6.126, "beta": 106.1}, "sites": [["Ni", "4i", 0.2739, 0, 0.3617], ["Pt", "4i", 0.0976, 0, 0.4571], ["Pt", "4i", 0.1809, 0, 0.9217], ["Pt", "4i", 0.3575, 0, 0.8013], ["Pt", "4i", 0.4537, 0, 0.2713], ["Zn", "2a", 0, 0, 0]], "relaxed_in": "r²SCAN", "starting_structure": "a calculated one from the Alexandria database"}, "values": {"sites": {"Ni": {"Vzz_1e21_V_per_m2": 4.22, "asymmetry": 0.41, "isotope": "61Ni", "quadrupole_coupling_size_MHz": 16.5, "highest_NQR_line_MHz": 8.5}, "Pt1": {"Vzz_1e21_V_per_m2": 1.99, "asymmetry": 0.11, "Vzz_axis": "along a (along its bonds to Ni and Pt)"}, "Pt2": {"Vzz_1e21_V_per_m2": 3.05, "asymmetry": 0.53, "Vzz_axis": "at 45° to its shortest bond (to Ni)"}, "Pt3": {"Vzz_1e21_V_per_m2": -4.59, "asymmetry": 0.12, "Vzz_axis": "at 42° to its shortest bond (to Ni)"}, "Pt4": {"Vzz_1e21_V_per_m2": -4.31, "asymmetry": 0.73, "Vzz_axis": "at 29° to its shortest bond (to Ni)"}, "Zn": {"Vzz_1e21_V_per_m2": -1.2, "asymmetry": 0.65, "isotope": "67Zn", "quadrupole_coupling_size_MHz": 3.55, "highest_NQR_line_MHz": 0.996}}}, "ground_state": {"method": "r²SCAN", "program": "our DFT code", "energy_above_hull_meV_per_atom": 30, "magnetic_order": "ferromagnetic"}, "notes_on_the_results": {"notes": ["By Löwdin's projections in our DFT code, Pt2's d orbitals hold 9.01 electrons, and dxy + dx²−y² − (dxz + dyz)/2 − dz² is −0.06, with z along the axis of Vzz; Pt3's d orbitals hold 9.02 electrons, and dxy + dx²−y² − (dxz + dyz)/2 − dz² is +0.09, with z along the axis of Vzz; Pt4's d orbitals hold 9.06 electrons, and dxy + dx²−y² − (dxz + dyz)/2 − dz² is +0.03, with z along the axis of Vzz. These counts move charge from anions to cations, so they compare only between sites with like neighbours, and to about 0.03 electron. A positive imbalance makes Vzz more positive, but uneven p orbitals, which aren't counted, often outweigh it.", "The gradient at Pt1, Pt2, Pt3 and Pt4 is what is left of large parts that cancel.", "The gradient at Ni is less sure than the known error says. In our repeats of gradients over 0.3 × 10²¹ V/m² that passed our other checks, our DFT code's and VASP's sizes differed by over a quarter at 17 of 48 sites of Ni, against 4% of the sites of most other elements.", "At Ni and Zn, a coarser mesh of k-points may change the gradient by up to a quarter, or by 0.04 × 10²¹ V/m² where it is small.", "We haven't compared a gradient at Pt1, Pt2, Pt3 and Pt4 with measurement, so the known error doesn't cover it."]}, "run_times": {"this_property": ["Our DFT code, r²SCAN single point with electric field gradients (11 atoms, 1,280 k-points, spin-polarised): 99 s on 16 vCPUs (Intel Xeon).", "Our DFT code, r²SCAN single point with electric field gradients on a coarser k-mesh as a check (11 atoms, 600 k-points, spin-polarised): 1.8 min on 16 vCPUs (Intel Xeon).", "Our DFT code, r²SCAN single point (11 atoms, 640 k-points, spin-polarised): 94 s on 16 vCPUs (AMD EPYC).", "Together these used 79 vCPU-minutes."]}}